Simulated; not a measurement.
{"material": "AlN with Sc on 27.1% of the cation sites, as a (0001) film at -1% biaxial strain", "series": ["AlN with n Sc on cation sites, in a cell of 48 formula units, as a film at -1% strain: the number n changes", "AlN with 13 Sc on cation sites, in a cell of 48 formula units, as a film: the strain changes"], "method": "Plane-wave PAW DFT in our DFT code, with static nuclei, in a neutral periodic cell of 48 formula units, Al35Sc13N48. Structures were searched with the learned potential PET-MAD, which also proposed the steps, and relaxed on r²SCAN+rVV10's forces at the k-point (¼, ¼, ¼). Values in r²SCAN, PBEsol and LDA are each relaxed again in that functional, on its own lattice, and HSE06's are single points on the r²SCAN+rVV10 structures. Energies, gaps and charges are taken on four k-points that include Γ, after a search for lower electronic states, which also tries spin in the main method, and in the others if the gap is narrow. A gap is between the last filled and the first empty level there, a defect's included. The smooth cutoff is centred at 570 eV, or 510 eV in HSE06. The film is a bulk cell with no surfaces, whose plane is held at this strain from the same composition's stress-free wurtzite phase (positive is tensile). Its height is free. The cations are in one fixed quasi-random arrangement. Coordinations are Hoppe's effective ones, with their weighted bond lengths. The dopants' and vacancies' sites aren't searched again in the reversed state, so it can differ in energy. Uniform reversal is a climbing elastic band on which the columns of atoms along c are held in step. The atoms are otherwise free. A barrier is its top over the starting state. That top wasn't tested for a second unstable direction, so a lower way may lie beside it. The polarisation is half the charge that a reversal moves along c, by Berry phases. Those phases, and the images' and the reversed state's energies, are at (¼, ¼, ¼). The steepest slope is the field along c at which the band's own path would run downhill throughout. Nothing is relaxed in a field, so it only estimates the intrinsic coercive field. Real films switch by nuclei and moving walls, at lower fields. The free path holds no atoms, and its barrier depends on the cell's size. It was searched with PET-MAD, on which its way between the saddles rests. The other methods have only the saddle that is highest in the main one.", "known_errors": ["The checks against measurements give mean differences, for r²SCAN+rVV10 unless another method is named. Our marks were set beforehand. A value's is in brackets, and changes between compositions or stresses have to be within 50% of their size, with 80% going the right way.", "The polarisation, against the remanent one of AlScN, AlBN, AlYN, AlGdN, GaScN and ZnMgO films: 7% off on 15 values (mark 10%); the changes are 37% off; 6 of 6 go the right way. This met our marks.", "The steepest slope of a uniform reversal's energy against its polarisation, in stress-free cells, against alloy films' coercive fields: 4.0 times as large on 9 values (mark 50%). This missed our marks. In clamped AlScN it's 6 times. Films switch by nuclei and moving walls.", "That slope's relative changes, against those of coercive fields: the changes are 39% off; 12 of 14 go the right way. This met our marks.", "Barriers have no measured values. Other dopants weren't checked, nor the effects of vacancies.", "VASP's r²SCAN+rVV10 differs by 1% on 6 barriers (of 228 meV per formula unit on average).", "In undoped crystals, on 24 barriers (of 409 meV per formula unit on average), the differences from the RPA are 3% for r²SCAN+rVV10, 4% for r²SCAN, 8% for PBEsol, 4% for LDA and 2% for HSE06.", "The free path is searched twice, the second time harder, and the lower sound one is kept. ", "Our DFT code warns that the Berry phases' mesh is coarse, but 2×2×4 k-points changed 7 polarisations by 0.2% at most.", "Another quasi-random arrangement of the dopants changed 12 uniform barriers by 4% on average, and 19 meV per formula unit at most."], "starting_state": {"r²SCAN+rVV10": {"a_A": 3.196, "c_A": 5.059, "c_over_a": 1.583, "mean_u": 0.3865, "least_and_most_buckling_of_a_column_A": [0.38, 0.66], "volume_per_cation_site_A3": 22.38, "by_element": {"Al": {"coordination": 4.0, "bond_A": 1.896, "bader_charge_e": 2.5}, "Sc": {"coordination": 4.0, "bond_A": 2.062, "bader_charge_e": 1.88}, "N": {"coordination": 3.8, "bond_A": 1.926, "bader_charge_e": -2.33}}, "mean_stress_in_the_plane_GPa": -3.5}, "gap_eV": {"r²SCAN+rVV10": 4.03, "HSE06": 4.93}}, "uniform_reversal": {"by the layered hexagonal structure": {"motion": "Each buckled layer flattens, and buckles the other way.", "barrier_meV_per_formula_unit": {"r²SCAN+rVV10": 348.3, "r²SCAN": 357.1, "PBEsol": 303.5, "LDA": 301.5, "HSE06": 345.3}, "polarisation_uC_per_cm2": {"r²SCAN+rVV10": 122.2, "r²SCAN": 122.3, "PBEsol": 121.1, "LDA": 122.4}, "steepest_slope_as_a_field_there_and_back_MV_per_cm": {"r²SCAN+rVV10": [30.8, 30.4], "r²SCAN": [31.0, 30.6], "PBEsol": [27.5, 27.3], "LDA": [28.1, 27.8]}, "reversed_state's_energy_meV_per_formula_unit": {"r²SCAN+rVV10": 3.0, "r²SCAN": 3.0, "PBEsol": 2.6, "LDA": 2.7}, "r²SCAN+rVV10": {"anions'_mean_travel_against_the_cations_A": 1.15, "effective_charge_of_an_anion_over_that_travel_e": -2.97, "images": {"charge_switched_uC_per_cm2": [0.0, 7.3, 18.8, 35.7, 58.4, 88.4, 122.0, 155.3, 185.4, 208.3, 225.3, 236.9, 244.4], "energy_meV_per_formula_unit": [0.0, 15.5, 61.7, 134.0, 222.2, 310.6, 348.0, 311.6, 224.1, 135.9, 64.2, 18.4, 3.0], "largest_force_left_eV_per_A": 0.02}}, "top": {"r²SCAN+rVV10": {"a_A": 3.196, "c_A": 4.518, "c_over_a": 1.414, "mean_u": 0.5001, "least_and_most_buckling_of_a_column_A": [0.0, 0.01], "volume_per_cation_site_A3": 19.99, "by_element": {"Al": {"coordination": 3.4, "bond_A": 1.824, "bader_charge_e": 2.52}, "Sc": {"coordination": 4.2, "bond_A": 2.015, "bader_charge_e": 1.84}, "N": {"coordination": 3.4, "bond_A": 1.861, "bader_charge_e": -2.34}}, "mean_stress_in_the_plane_GPa": -35.2}, "gap_eV": {"r²SCAN+rVV10": 2.0, "HSE06": 2.77}}}}, "lowest_free_path_found": {"search": "PET-MAD relaxed 10 paths, towards 1 reversed state. The one that was kept, by its r²SCAN+rVV10 top, began as the route by the layered hexagonal structure, taken by single columns. It has 21 high summits in PET-MAD, of which r²SCAN+rVV10 refined 1.", "barrier_meV_per_formula_unit": {"r²SCAN+rVV10": 81.8, "r²SCAN": 78.7, "PBEsol": 78.2, "LDA": 81.3, "HSE06": 77.9}, "r²SCAN+rVV10": {"barrier_eV_per_cell": 3.93, "barrier_over_the_lowest_uniform_one": 0.23, "columns_at_the_top": {"under a fifth of the way": 7, "on their way": 1, "over four fifths of the way": 16}}, "top": {"r²SCAN+rVV10": {"a_A": 3.196, "c_A": 5.116, "c_over_a": 1.601, "mean_u": 0.5443, "least_and_most_buckling_of_a_column_A": [-0.67, 0.69], "volume_per_cation_site_A3": 22.63, "by_element": {"Al": {"coordination": 3.9, "bond_A": 1.886, "bader_charge_e": 2.5}, "Sc": {"coordination": 3.9, "bond_A": 2.059, "bader_charge_e": 1.88}, "N": {"coordination": 3.8, "bond_A": 1.917, "bader_charge_e": -2.33}}, "mean_stress_in_the_plane_GPa": -5.2}, "gap_eV": {"r²SCAN+rVV10": 3.46, "HSE06": 4.32}}}, "changes": {"from": "AlN with Sc on 27.1% of the cation sites, as a (0001) film at 0% biaxial strain", "the barrier to uniform reversal by the layered hexagonal structure, in meV per formula unit": {"r²SCAN+rVV10": 74.7, "r²SCAN": 73.8, "PBEsol": 72.4, "LDA": 75.0, "HSE06": 73.7, "methods_agree_on_the_sign": "yes"}, "the barrier on the lowest free path found, in meV per formula unit": {"r²SCAN+rVV10": 7.1, "r²SCAN": 7.0, "PBEsol": 6.4, "LDA": 6.6, "HSE06": 7.0, "methods_agree_on_the_sign": "yes"}, "the polarisation that reverses by the layered hexagonal structure, in μC/cm²": {"r²SCAN+rVV10": 6.1, "r²SCAN": 5.8, "PBEsol": 6.4, "LDA": 6.8, "methods_agree_on_the_sign": "yes"}}, "r²SCAN+rVV10_structure_at_the_top_by_the_layered_hexagonal_structure": {"cell_A": [[9.589, 0.0, 0.0], [0.0, 11.072, 0.0], [0.0, 0.0, 9.036]], "fractional_positions": {"Al": "0.0001 0.0149 0.9732; 0.1577 0.2551 0.9702; 0.9991 0.1664 0.2302; 0.1643 0.4125 0.2258; 0.9956 0.0026 0.4700; 0.1579 0.2504 0.4726; 0.9922 0.1687 0.7130; 0.1559 0.4168 0.7159; 0.0015 0.4945 0.9686; 0.0021 0.6697 0.2269; 0.1620 0.9226 0.2251; 0.9960 0.5021 0.4733; 0.1599 0.7525 0.4717; 0.9949 0.6658 0.7151; 0.1583 0.9197 0.7180; 0.3276 0.1703 0.2229; 0.4999 0.4074 0.2260; 0.5046 0.2458 0.4733; 0.3309 0.4940 0.9704; 0.5012 0.7401 0.9677; 0.5017 0.9206 0.2267; 0.5052 0.7494 0.4756; 0.5070 0.9142 0.7167; 0.8377 0.2532 0.9707; 0.6677 0.1625 0.2283; 0.6725 0.9986 0.4722; 0.8312 0.2496 0.4723; 0.6742 0.1625 0.7172; 0.8385 0.4157 0.7178; 0.6708 0.4982 0.9703; 0.8385 0.9217 0.2258; 0.6733 0.4996 0.4731; 0.8353 0.7529 0.4715; 0.6757 0.6688 0.7183; 0.8385 0.9191 0.7166", "Sc": "0.1617 0.7523 0.9712; 0.3331 0.9978 0.9727; 0.5023 0.2511 0.9758; 0.3340 0.9980 0.4707; 0.3249 0.1684 0.7211; 0.5090 0.4169 0.7200; 0.3305 0.6633 0.2221; 0.3313 0.4928 0.4707; 0.3311 0.6700 0.7198; 0.6702 0.9986 0.9715; 0.8384 0.4139 0.2235; 0.8350 0.7517 0.9699; 0.6679 0.6676 0.2247", "N": "0.0004 0.0053 0.2269; 0.1612 0.2490 0.2255; 0.9958 0.1661 0.4720; 0.1493 0.4114 0.4699; 0.9985 0.0064 0.7163; 0.1466 0.2568 0.7179; 0.9979 0.1749 0.9714; 0.1651 0.4164 0.9721; 0.0141 0.5088 0.2241; 0.1570 0.7604 0.2232; 0.9978 0.6662 0.4736; 0.1522 0.9144 0.4704; 0.9976 0.5024 0.7177; 0.1498 0.7575 0.7195; 0.9984 0.6519 0.9689; 0.1518 0.9275 0.9725; 0.3331 0.0031 0.2246; 0.4999 0.2425 0.2258; 0.3299 0.1805 0.4725; 0.5168 0.4088 0.4747; 0.3337 0.9851 0.7197; 0.5121 0.2394 0.7221; 0.3173 0.1750 0.9722; 0.5020 0.4272 0.9702; 0.3339 0.4809 0.2246; 0.4974 0.7613 0.2288; 0.3309 0.6773 0.4724; 0.5150 0.9122 0.4740; 0.3209 0.4911 0.7174; 0.5156 0.7512 0.7140; 0.3401 0.6570 0.9705; 0.5015 0.8988 0.9693; 0.6686 0.9984 0.2252; 0.8325 0.2373 0.2294; 0.6682 0.1626 0.4711; 0.8353 0.4154 0.4720; 0.6718 0.9986 0.7186; 0.8309 0.2521 0.7136; 0.6816 0.1727 0.9739; 0.8360 0.4156 0.9696; 0.6563 0.4911 0.2231; 0.8461 0.7591 0.2255; 0.6716 0.6651 0.4713; 0.8352 0.9173 0.4719; 0.6859 0.5080 0.7201; 0.8356 0.7548 0.7165; 0.6602 0.6588 0.9711; 0.8503 0.9258 0.9710"}}, "run_times": ["one route's r²SCAN+rVV10 relaxations and elastic bands in our DFT code, with starts and steps from PET-MAD (96 atoms): 636 s on 4 vCPUs (AMD EPYC).", "a search for paths with PET-MAD, and its r²SCAN+rVV10 saddles in our DFT code, 2 runs (96 atoms): 2,210 to 4,722 s each on 16 vCPUs (AMD EPYC).", "r²SCAN+rVV10 single points in our DFT code, with a search for lower electronic states and Bader charges (96 atoms): 318 s on 16 vCPUs (AMD EPYC).", "the phases, bands and saddle relaxed again in r²SCAN, in our DFT code, with steps from PET-MAD (96 atoms): 561 s on 8 vCPUs (AMD EPYC).", "r²SCAN single points in our DFT code, with a search for lower electronic states (96 atoms): 139 s on 16 vCPUs (AMD EPYC).", "the phases, bands and saddle relaxed again in PBEsol, in our DFT code, with steps from PET-MAD (96 atoms): 405 s on 8 vCPUs (AMD EPYC).", "PBEsol single points in our DFT code, with a search for lower electronic states (96 atoms): 41 s on 16 vCPUs (AMD EPYC).", "the phases, bands and saddle relaxed again in LDA, in our DFT code, with steps from PET-MAD (96 atoms): 505 s on 8 vCPUs (AMD EPYC).", "LDA single points in our DFT code, with a search for lower electronic states (96 atoms): 33 s on 16 vCPUs (AMD EPYC).", "HSE06 single points in our DFT code, with a search for lower electronic states (96 atoms): 25 s on one H200.", "r²SCAN+rVV10 single points in our DFT code, with a search for lower electronic states and Berry phases (96 atoms): 303 s on 8 vCPUs (AMD EPYC).", "r²SCAN single points in our DFT code, with a search for lower electronic states and Berry phases (96 atoms): 297 s on 16 vCPUs (AMD EPYC).", "PBEsol single points in our DFT code, with a search for lower electronic states and Berry phases (96 atoms): 79 s on 16 vCPUs (AMD EPYC).", "LDA single points in our DFT code, with a search for lower electronic states and Berry phases (96 atoms): 38 s on 16 vCPUs (AMD EPYC)."]}